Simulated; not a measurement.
{"formula": "NbB", "space_group": "Cmcm", "property": "relaxed structure and ground state", "method": {"name": "AM05", "program": "VASP 6.6.1", "in_general": "The crystal is relaxed with density functional theory in VASP, a plane-wave PAW code, using AM05, a GGA functional, with spin. DFT starts from a learned potential's guess (PET-MAD or PET-OMat) where that lies near the starting structure, and from the starting structure too where the guess goes far. A few collinear magnetic orders are tried wherever a moment survives, and the relaxation keeps the starting symmetry unless such an order lowers it. All this is at 0 K, for perfectly ordered crystals, without zero-point energy, spin–orbit coupling, a Hubbard U or long-range dispersion forces. VASP gives the energies, forces and stresses, and our own optimiser moves the atoms and the cell, with the stress corrected for the finite cutoff."}, "structure": {"cell": {"a": 3.272, "b": 8.678, "c": 3.149}, "sites": [["Nb", "4c", 0, 0.1454, 0.25], ["B", "4c", 0, 0.4412, 0.25]], "relaxed_in": "AM05", "starting_structure": "a measured one from the Crystallography Open Database", "before_relaxation": {"space_group": "Cmcm", "cell": {"a": 3.298, "b": 8.724, "c": 3.166}, "sites": [["Nb", "4c", 0, 0.146, 0.25], ["B", "4c", 0, 0.444, 0.25]]}}, "values": {"volume_Å3_per_atom": 11.18, "density_g_per_cm3": 7.7, "formation_energy_eV_per_atom": -0.867, "band_gap_eV": 0.0, "magnetic_order": "none"}, "measured": ["Measured at an unlisted temperature: a = 3.298 Å, b = 8.724 Å and c = 3.166 Å (Acta Chemica Scandinavica, 1950; COD 1511254). The relaxed volume is 1.8% smaller. In the measured cell, the relaxed fractional coordinates put every atom within 0.03 Å of its measured place."], "notes_on_the_results": {"notes": ["Relaxed NbB: space group Cmcm, 4 atoms in the primitive cell, 11.18 Å³ per atom, 7.70 g/cm³", "Neighbours: Nb has 7 B (4 at 2.39, 2 at 2.41 and 1 at 2.57 Å) and 10 Nb at 2.91 to 3.27 Å. B has 2 B at 1.88 Å (114° apart) and 7 Nb (4 at 2.39, 2 at 2.41 and 1 at 2.57 Å).", "Formation energy: −0.867 eV per atom, from bcc Nb (space group Im-3m) and α-rhombohedral B (space group R-3m).", "Magnetism: no moments. No lower state came from starting with parallel spins.", "Band gap (AM05): none, so it is a metal. Its electrons could fill whole bands, but these overlap the next by at least 1.79 eV. The density of states at the Fermi level, averaged over about 0.1 eV, is 0.24 per eV per atom."]}, "run_times": {"this_calculation": ["VASP, AM05 single point, 3 runs (4 atoms, light settings): from 15 s (120 k-points, spin-polarised) to 19 s (540 k-points, spin-polarised) on 16 vCPUs, summing to 52 s.", "The learned potential PET-OMat, finite-difference Hessian to precondition DFT's relaxation, 2 runs (4 atoms): 5 s each on 4 vCPUs (AMD EPYC).", "VASP, AM05 relaxation, 2 runs (4 atoms, 3 steps): 58 s (400 k-points) and 78 s (2,304 k-points) on 16 vCPUs (AMD EPYC).", "VASP, AM05 single point with band energies (4 atoms, 972 k-points, bands at 375 k-points): 26 s on 16 vCPUs (Intel Xeon).", "Together these used 58 vCPU-minutes."]}}